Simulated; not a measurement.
{"formula": "RbAgCoCl4", "space_group": "P2_1/m", "property": "orbital make-up of the electronic states", "method": {"name": "r²SCAN+U+rVV10 (U = 2.3 eV on Co), with Löwdin's projections of the states", "program": "our DFT code", "known_error": "In our tests on eleven compounds of Cr to Ni, VASP's U, which acts on other orbitals than our DFT code's, gave the d states 1 to 9 points more of the valence edge, in one made the lowest empty state another band's, and moved the d states' centre up by up to 0.4 eV and the anion's p down by up to 0.6 in the five where those were compared, while another choice of orbitals often changes a share by 10 to 60% of itself."}, "notes": ["Our DFT code projects the states on free atoms' orbitals, made orthogonal by Löwdin's method, and our own script averages over energy, so counts and shares are approximate.", "A shell's centre is the mean energy of the middle 80% of its filled states, over all its element's atoms, and its marks are the means around their 10% and 90% points. Its count includes its share of the bonds, so a formally empty shell has one too.", "Energies are from the valence-band top, and states are counted down to −12 eV, or −17 for Rb 4p and Cl 3p. A shell may have gaps between its marks, so its centre is a mean and needn't be a level. Weight in a distant band can pull a mark far out, and the centre too.", "The U lowers the filled states of the shell that it acts on and raises the empty ones, so these figures depend on its size.", "The shares of the highest filled and the lowest empty state are means over any states that are degenerate with them. Those within 0.3 eV can differ, since a flatter band nearby can outweigh that state.", "The rest of the states lies in shells that aren't named, such as most elements' outer s, or in no orbital, as between the atoms. Most metals' empty p shells aren't projected on, so their neighbours' counts and shares take in part of that weight.", "These states are calculated without spin–orbit coupling, which would split Rb 4p.", "The remaining notes are on the crystal's structure and ground state.", "In our tests on five chlorides and bromides, the gap in r²SCAN with a U was up to 1.5 eV too narrow.", "r²SCAN+U+rVV10 can choose the wrong magnetic order, or give one to a crystal that really has none."], "caution": "The crystal's structure or ground state is in some doubt; see the notes after the results.", "structure": {"cell": {"a": 6.139, "b": 6.967, "c": 8.864, "beta": 107.78}, "sites": [["Rb", "2e", 0.241, 0.25, 0.4308], ["Ag", "2e", 0.32, 0.25, 0.9691], ["Co", "2e", 0.704, 0.25, 0.8196], ["Cl", "2e", 0.8488, 0.25, 0.6138], ["Cl", "2e", 0.9654, 0.25, 0.0616], ["Cl", "4f", 0.4526, -0.0014, 0.7817]], "relaxed_in": "r²SCAN+U+rVV10 (U = 2.3 eV on Co)", "starting_structure": "a calculated one from the Alexandria database"}, "values": {"filled_shells": {"Rb 4p": {"electrons_per_atom": 6.0, "centre_eV": -9.51, "lower_mark_eV": -9.6, "upper_mark_eV": -9.5}, "Ag 4d": {"electrons_per_atom": 9.9, "centre_eV": -1.55, "lower_mark_eV": -3.2, "upper_mark_eV": -0.3}, "Co 3d": {"electrons_per_atom": 7.2, "centre_eV": -3.22, "lower_mark_eV": -5.0, "upper_mark_eV": -0.8}, "Cl 3p": {"electrons_per_atom": 5.6, "centre_eV": -2.35, "lower_mark_eV": -4.1, "upper_mark_eV": -0.6}}, "shares_within_0.3_eV_of_the_valence_band_top_percent": {"Cl 3p": 49, "Ag 4d": 41, "Co 3d": 9, "the rest": 1}, "shares_within_0.3_eV_of_the_conduction_band_bottom_percent": {"Co 3d": 82, "Cl 3p": 10, "Ag 4d": 1, "the rest": 7}, "shares_of_the_highest_filled_state_percent": {"Cl 3p": 55, "Ag 4d": 42, "Co 3d": 2, "the rest": 1}, "shares_of_the_lowest_empty_state_percent": {"Co 3d": 81, "Cl 3p": 10, "the rest": 8}}, "ground_state": {"method": "r²SCAN+U+rVV10", "program": "our DFT code", "energy_above_hull_meV_per_atom": 39, "magnetic_order": "antiferromagnetic"}, "notes_on_the_results": {"notes": ["The highest energy at which Rb 4p holds most of the states is −9.42 eV, and the next band begins 4.30 eV above that.", "The remaining notes are on the crystal's structure and ground state.", "The electrons with a U may settle in several states, and this is the lowest that a search found in this cell."]}, "run_times": {"this_property": ["Our DFT code, r²SCAN+U+rVV10 single point with density of states (14 atoms, 60 k-points, 560-point k-mesh for the density of states, spin-polarised): 3.9 min on 16 vCPUs (Intel Xeon)."]}}